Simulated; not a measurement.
{"formula": "K3TlNp2S6", "space_group": "C2/m", "property": "Mössbauer parameters", "of": {"nucleus": "237Np"}, "method": {"name": "r²SCAN+rVV10", "program": "dft", "known_error": "In our tests its isomer shifts missed 6 measured ones by 6 mm/s on average, of a range of 92."}, "notes": ["The parameters are for atoms at rest. They are calculated with harder PAW data than usual. Velocities are for the γ ray of 59.54 keV. The coupling is eQVzz, for the ground level's tabulated quadrupole moment Q of +3886 mb (Stone, IAEA, INDC(NDS)-0833, 2021).", "The isomer shift is against NpAl₂, from the density at the nucleus by a straight line that is fitted to the measured shifts of 6 sites. So few sites, of which only one is in a metal, make the known error itself unsure. The one of Np(VI) was missed by 16 mm/s when it was left out of the fit. We haven't compared this nucleus's calculated couplings with measured ones.", "Spin–orbit coupling is left out, which can move the gradients at and beside Tl and Np. In our tests it moved some heavy elements' by next to nothing, and Bi's in Bi₂Se₃ by over half.", "The gradients are those of the magnetic state, whose order, uneven filling of the orbitals or slight distortion can give a site a gradient or an asymmetry that the structure's symmetry forbids.", "The remaining notes are on the crystal's structure and ground state.", "A partly filled 5f shell has several states in r²SCAN, and a calculation can end in one that is up to 0.1 eV per atom above the lowest, with another gap and another ranking of the magnetic orders.", "The ground state's moments on neptunium are the spins alone, without the orbital moments that spin–orbit coupling brings. The real moments on neptunium, and their order, may be quite different, or they may vanish.", "r²SCAN puts the filled 5f levels of neptunium too high and the empty ones too low, so the real gap may be much wider than r²SCAN's.", "r²SCAN+rVV10 can choose the wrong magnetic order, or give one to a crystal that really has none."], "structure": {"cell": {"a": 18.527, "b": 4.124, "c": 8.832, "beta": 103.34}, "sites": [["K", "2a", 0, 0, 0], ["K", "4i", 0.3488, 0, 0.6591], ["Tl", "2c", 0, 0, 0.5], ["Np", "4i", 0.3306, 0, 0.1648], ["S", "4i", 0.176, 0, 0.6366], ["S", "4i", 0.1776, 0, 0.0552], ["S", "4i", 0.4717, 0, 0.2323]], "relaxed_in": "r²SCAN+rVV10", "starting_structure": "a calculated one from the Alexandria database"}, "values": {"sites": {"Np": {"isomer_shift_mm_per_s": -3, "quadrupole_coupling_mm_per_s": null}}}, "ground_state": {"method": "r²SCAN+rVV10", "program": "dft", "energy_above_hull_meV_per_atom": 33, "magnetic_order": "antiferromagnetic"}, "notes_on_the_results": {"notes": ["At Np the calculation gives a quadrupole coupling eQVzz of +26.58 mm/s, from Vzz = +13.6 at 78° to its shortest bond (to S) and η = 0.27, with Vzz in 10²¹ V/m².", "No quadrupole coupling is given as a value, since the f shell may be partly filled, and this calculation can't be relied on for which of its orbitals are filled.", "No hyperfine field is given, since at Np it usually comes mostly from the 5f electrons' orbital moment, which needs spin–orbit coupling."]}, "run_times": {"this_property": ["r²SCAN+rVV10 single point with electric field gradients (24 atoms, 72 k-points, spin-polarised, 800 eV cutoff): 46 min on 16 vCPUs (Intel Xeon)."]}}